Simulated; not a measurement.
{"formula": "V12Zn3Si", "space_group": "Pmmm", "property": "orbital make-up of the electronic states", "method": {"name": "r²SCAN, with Löwdin's projections of the states", "program": "our DFT code", "known_error": "In our tests on 61 crystals, our DFT code and VASP agreed within 0.05 eV on a centre and 1 point on a share nine times in ten, but another choice of orbitals often changes a share by 10 to 60% of itself, and typically moves a centre by 0.1 eV, or by 0.3 for an early metal's d and 0.7 for a metal's p."}, "notes": ["Our DFT code projects the states on free atoms' orbitals, made orthogonal by Löwdin's method, and our own script averages over energy, so counts and shares are approximate.", "A shell's centre is the mean energy of the middle 80% of its filled states, over all its element's atoms, and its marks are the means around their 10% and 90% points. Its count includes its share of the bonds, so a formally empty shell has one too.", "In our tests against measurement (in arXiv:1505.05245 and arXiv:2007.11150), r²SCAN put the d states of Zn and Cd 1.6 to 3.2 eV too high.", "Energies are from the Fermi level, and states are counted down to −17 eV. A shell may have gaps between its marks, so its centre is a mean and needn't be a level. Weight in a distant band can pull a mark far out, and the centre too.", "Densities of states are of both spins, and are converged to about 5%, except beside narrow peaks and in dips. Those at the Fermi level are averaged over about 0.1 eV, so beside a steep edge they take in its tail.", "The rest of the states lies in shells that aren't named, such as most elements' outer s, or in no orbital, as between the atoms. Most metals' empty p shells aren't projected on, so their neighbours' counts and shares take in part of that weight.", "The remaining notes are on the crystal's structure and ground state.", "r²SCAN can give a metal moments that are too large, or that the real one lacks, and can choose the wrong order."], "caution": "The crystal's structure or ground state is in some doubt; see the notes after the results.", "structure": {"cell": {"a": 4.744, "b": 4.759, "c": 9.483}, "sites": [["V", "2m", 0, 0.2492, 0], ["V", "2n", 0, 0.2567, 0.5], ["V", "2s", 0.5, 0, 0.1229], ["V", "2s", 0.5, 0, 0.3741], ["V", "4x", 0.2512, 0.5, 0.2562], ["Zn", "1f", 0.5, 0.5, 0], ["Zn", "2q", 0, 0, 0.2512], ["Si", "1h", 0.5, 0.5, 0.5]], "relaxed_in": "r²SCAN", "starting_structure": "a calculated one from the Alexandria database"}, "values": {"filled_shells": {"V 3d": {"electrons_per_atom": 4.1, "centre_eV": -1.53, "lower_mark_eV": -3.5, "upper_mark_eV": -0.3}, "Zn 3d": {"electrons_per_atom": 9.9, "centre_eV": -7.33, "lower_mark_eV": -7.4, "upper_mark_eV": -7.2}, "Si 3p": {"electrons_per_atom": 3.2, "centre_eV": -3.68, "lower_mark_eV": -5.1, "upper_mark_eV": -1.5}}, "states_at_the_fermi_level_per_eV_per_atom": 1.08, "mean_states_per_eV_per_atom_in_ranges_from_the_fermi_level": {"−1.5 to 0 eV": 1.19, "−0.3 to 0 eV": 1.13, "0 to 0.3 eV": 1.06, "0 to 1.5 eV": 0.79}, "shares_at_the_fermi_level_percent": {"V 3d": 86, "Si 3p": 1, "Zn 3d": 1, "the rest": 12}, "states_at_the_fermi_level_per_eV_per_atom_of_its_element": {"V 3d": 1.24, "Zn 3d": 0.04, "Si 3p": 0.17}}, "ground_state": {"method": "r²SCAN", "program": "our DFT code", "energy_above_hull_meV_per_atom": 36, "magnetic_order": "antiferromagnetic"}, "notes_on_the_results": {"notes": ["Within 1.5 eV of the Fermi level the density of states, per eV and atom and averaged over about 0.1 eV, is highest (1.77) at −1.45 eV. It stays above half of that from −2.18 to −0.83 eV, which reaches beyond those 1.5 eV. Within 1.5 eV of the Fermi level it is lowest (0.53) at +0.75 eV.", "The remaining notes are on the crystal's structure and ground state.", "In its magnetic order, a distortion shifts atoms by up to 0.02 Å, which is averaged out in the structure that is given."]}, "run_times": {"this_property": ["Our DFT code, r²SCAN single point with density of states (32 atoms, 128 k-points, 686-point k-mesh for the density of states, spin-polarised): 12 min on 16 vCPUs (Intel Xeon)."]}}